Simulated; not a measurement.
{"formula": "C28H46Mn", "space_group": "P-1", "property": "band gap", "method": {"name": "HSE06, without phonons or spin–orbit coupling", "program": "dft", "known_error": "In our tests on 44 magnetic insulators of 3d metals, HSE06 missed the measured gap, mostly an edge of absorption, by 0.7 eV on average, and was usually too wide."}, "notes": ["Excitations within a partly filled d shell can absorb light far below this gap.", "Coordinates of k are in the reciprocal axes of the conventional cell.", "The remaining notes are on the crystal's structure and ground state.", "r²SCAN+rVV10 can choose the wrong magnetic order, or give one to a crystal that really has none."], "caution": "The crystal's structure or ground state is in some doubt; see the notes after the results.", "structure": {"cell": {"a": 8.437, "b": 8.853, "c": 9.04, "alpha": 82.88, "beta": 81.49, "gamma": 62.08}, "sites": [["Mn", "1a", 0, 0, 0], ["C", "2i", 0.0473, 0.2043, 0.2548], ["C", "2i", 0.0541, 0.6183, 0.6816], ["C", "2i", 0.0657, 0.8171, 0.8471], ["C", "2i", 0.1069, 0.7325, -0.0075], ["C", "2i", 0.1753, 0.9041, 0.8075], ["C", "2i", 0.1917, -0.0023, 0.66], ["C", "2i", 0.2321, 0.1778, 0.1797], ["C", "2i", 0.2559, 0.1297, 0.6744], ["C", "2i", 0.2402, 0.7643, 0.0422], ["C", "2i", 0.2811, 0.8701, 0.9284], ["C", "2i", 0.2799, 0.5643, 0.2726], ["C", "2i", 0.3138, 0.7101, 0.1927], ["C", "2i", 0.3216, 0.8695, 0.5456], ["C", "2i", 0.5146, 0.6602, 0.1796], ["H", "2i", 0.0213, 0.3957, 0.3998], ["H", "2i", 0.049, 0.6539, 0.0534], ["H", "2i", 0.0682, 0.1084, 0.349], ["H", "2i", 0.0582, 0.0652, 0.6183], ["H", "2i", 0.0738, 0.5187, 0.772], ["H", "2i", 0.1729, 0.2162, 0.7621], ["H", "2i", 0.187, 0.5947, 0.6271], ["H", "2i", 0.2188, 0.2676, 0.0819], ["H", "2i", 0.1362, 0.6009, 0.2954], ["H", "2i", 0.2522, 0.2057, 0.5687], ["H", "2i", 0.2428, 0.8207, 0.2622], ["H", "2i", 0.3058, 0.2002, 0.2573], ["H", "2i", 0.3127, 0.0482, 0.1426], ["H", "2i", 0.2731, 0.7802, 0.5246], ["H", "2i", 0.3952, 0.0667, 0.7022], ["H", "2i", 0.3401, 0.9351, 0.4389], ["H", "2i", 0.3755, 0.9194, 0.9328], ["H", "2i", 0.3381, 0.5254, 0.3795], ["H", "2i", 0.3433, 0.4529, 0.2045], ["H", "2i", 0.4535, 0.7947, 0.5878], ["H", "2i", 0.4397, 0.3649, 0.709], ["H", "2i", 0.4557, 0.2387, 0.878], ["H", "2i", 0.4062, 0.4559, 0.8815]], "relaxed_in": "r²SCAN+rVV10", "starting_structure": "a measured one from the Crystallography Open Database"}, "values": {"band_gap_eV": 3.3, "gap_type": "direct", "valence_top_at": "zone-boundary point k = (0.5, 0, 0.5)", "conduction_bottom_at": "zone-boundary point k = (0.5, 0, 0.5)", "least_direct_gap_eV": 3.3}, "ground_state": {"method": "r²SCAN+rVV10", "program": "dft", "energy_above_hull_meV_per_atom": 77, "band_gap_eV": 1.15, "magnetic_order": "ferromagnetic", "kind_of_order_is_decided_in_this_method": false}, "notes_on_the_results": {"notes": ["Both edges belong to the minority spin.", "The valence bands are as high at the zone-boundary point k = (0.5, 0.5, 0.5), to within 0.01 eV.", "The conduction bands are as low at Γ, to within 0.01 eV.", "The remaining notes are on the crystal's structure and ground state.", "The crystal's relaxation moved far from the starting structure.", "Its volume ends 9% smaller than in the measured structure from which it began. The calculation leaves out thermal and zero-point expansion.", "The magnetic order is undecided, since the lowest states are too close to rank with confidence. The spins lie 8.4 Å or more apart and hardly couple, so they would be paramagnetic at all but the lowest temperatures."]}, "run_times": {"this_property": ["HSE06 single point with band energies (75 atoms, 18 k-points, bands at 7 k-points, spin-polarised): 64 s on 32 vCPUs (AMD EPYC)."]}}